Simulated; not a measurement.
{"formula": "KAuZrSe3", "space_group": "P2_1/m", "property": "electric field gradients and quadrupole couplings", "method": {"name": "r²SCAN+rVV10", "program": "dft", "known_error": "These runs use's own PAW data, which differ from the ground state's."}, "notes": ["The gradients are for atoms at rest. Vzz is the tensor's principal value of largest size. A coupling is the size of eQVzz/h, for the isotope's tabulated quadrupole moment Q (Stone, IAEA, INDC(NDS)-0833, 2021). A site's number counts its element's sites in the structure's order.", "Spin–orbit coupling is left out, which can move the gradients at and beside Au. In our tests it moved some heavy elements' by next to nothing, and Bi's in Bi₂Se₃ by over half."], "caution": "The crystal's structure or ground state is in some doubt; see the notes after the results.", "values": {"sites": {"K": {"Vzz_1e21_V_per_m2": -0.81, "asymmetry": 0.25, "isotope": "39K", "quadrupole_coupling_size_MHz": 1.18, "highest_NQR_line_MHz": 0.598}, "Au": {"Vzz_1e21_V_per_m2": -6.98, "asymmetry": 0.45, "Vzz_axis": "at 13° to its shortest bond (to Se)", "isotope": "197Au", "quadrupole_coupling_size_MHz": 92.3, "highest_NQR_line_MHz": 47.6}, "Zr": {"Vzz_1e21_V_per_m2": -4.79, "asymmetry": 0.49, "isotope": "91Zr", "quadrupole_coupling_size_MHz": 20.4, "highest_NQR_line_MHz": 5.86}, "Se1": {"Vzz_1e21_V_per_m2": 22.4, "asymmetry": 0.2}, "Se2": {"Vzz_1e21_V_per_m2": -4.15, "asymmetry": 0.41}, "Se3": {"Vzz_1e21_V_per_m2": 20.8, "asymmetry": 0.61}}}, "structure": {"cell": {"a": 8.162, "b": 3.931, "c": 9.975, "beta": 110.01}, "sites": [["K", "2e", 0.2517, 0.25, 0.2874], ["Au", "2e", 0.0758, 0.25, 0.6097], ["Zr", "2e", 0.6937, 0.25, 0.1661], ["Se", "2e", 0.0918, 0.25, 0.8684], ["Se", "2e", 0.5521, 0.25, 0.8703], ["Se", "2e", 0.721, 0.25, 0.4387]], "relaxed_in": "r²SCAN+rVV10", "starting_structure": "a calculated one from the Alexandria database"}, "ground_state": {"method": "r²SCAN+rVV10", "program": "dft", "energy_above_hull_meV_per_atom": 7, "magnetic_order": "none"}, "notes_on_the_results": {"notes": ["By Löwdin's projections in the DFT code, Au's d orbitals hold 9.71 electrons, and dxy + dx²−y² − (dxz + dyz)/2 − dz² is +0.04, with z along the axis of Vzz. These counts move charge from anions to cations, so they compare only between sites with like neighbours, and to about 0.03 electron. A positive imbalance makes Vzz more positive, but uneven p orbitals, which aren't counted, often outweigh it.", "The gradient at Au is less sure than the known error says. Those of linear gold(I) were 11 to 38% too small, and those of square-planar gold(III) up to 1.9 mm/s off, most of all where the measured one is near zero.", "The remaining notes are on the crystal's structure and ground state.", "At its size, the gap in r²SCAN+rVV10 is typically 20 to 40% too narrow, by our tests, and can be under half the real one."]}, "run_times": {"this_property": ["r²SCAN+rVV10 single point with electric field gradients (12 atoms, 140 k-points): 63 s on 4 vCPUs (Intel Xeon).", "r²SCAN+rVV10 single point (12 atoms, 140 k-points): 19 s on 16 vCPUs (Intel Xeon).", "Together these used 9.3 vCPU-minutes."]}}